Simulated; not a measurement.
{"material": "P6₃/mmc AuSn(10-10) on P4/mmm TiAl(001)", "family": "joints between two conductors", "design": {"substrate": "TiAl", "film": "AuSn", "fit": 1}, "method": "One abrupt interface between two stoichiometric slabs in vacuum, at 0 K, with the film strained to the substrate. Indices are on the axes of each space group's standard setting. Each crystal was relaxed beforehand in r²SCAN+rVV10 in VASP. The learned potential PET-MAD ranked its faces and endings, and with D3 chose the arrangement, and but for magnetic metals and some other magnets set the film's thinning and inner displacements and each slab's far face, which DFT holds as they are. r²SCAN+rVV10 in our DFT code (PAW, 480 eV, dipole correction) relaxed up to 6 Å on each side of the interface, and the same atoms of each slab alone, for up to three pairs of endings. The values are those of the pair with the highest work of separation less the cost of its two cuts, which is the potential's less what the bare slabs gain in DFT.", "check_against_measurements": {"summary": "The works were compared with published values for 30 pairs. The 6 pairs of solid elements, whose values rest on estimated surface energies, were 0.27 J/m² off (root mean square), but the 24 of a metal on a carbide, nitride or boride, mostly measured as liquid drops and then raised by 28% (the median by which the solid metals' calculated surface energies exceed their liquids' measured surface tensions), were 1.3 J/m² too high on average, and their differences hardly beat predicting none (1.15 against 1.26 J/m²). The work functions of 41 faces, nearly all of elements, were 0.31 eV off, and 0.11 eV too low on average. Works between other compounds, and the distance, are unchecked. About a fifth of the library was added after this comparison: most of its magnets, ordered alloys and semimetals, every crystal of over 24 atoms, and those with Pr, Nd or a noble gas.", "properties": {"work of separation": {"bar": "missed, with an error in a change of 1.18 J/m², against a bar of 0.45 and 1.44 for predicting no change", "least_change_taken_as_resolved": "1.45 J/m²"}, "contact potential": {"bar": "missed, with an error in a change of 0.41 eV, against a bar of 0.30 and 0.82 for predicting no change", "least_change_taken_as_resolved": "0.45 eV"}}}, "warnings": ["Nothing tests whether the two crystals would react, or whether this interface could be grown. Other faces, endings or oxygen contents can give very different values."], "caution": "Some of these results are doubtful; see the notes after them.", "substrate": {"formula": "TiAl", "space_group": "P4/mmm", "lattice_lengths_A": [2.806, 2.806, 4.061], "face": "(001)", "cells_in_the_ending": 1, "outer_planes_before_relaxing": "Ti, Al at 2.0 Å", "bare_work_function_eV": 4.7}, "film": {"formula": "AuSn", "space_group": "P6_3/mmc", "lattice_lengths_A": [4.334, 4.334, 5.586], "face": "(10-10)", "cells_in_the_ending": 1, "outer_planes_before_relaxing": "Sn, Au₂ at 1.3 Å, Sn at 2.5 Å", "note": "The lattice lengths are the unstrained crystal's, and the bare levels the strained film's.", "bare_work_function_eV": 4.38}, "fit": "2 cells of AuSn(10-10) on 6 of TiAl(001), with [0001] along [100], in 47.2 Å² and 68 atoms; the film is strained by +0.5% and −2.9% in the plane and +1.9% along its normal", "values": {"work_of_separation_J_per_m2": 3.31, "shortest_distance_across_A": 2.73, "contact_potential_eV": -0.31}, "standard_errors": {}, "definitions": {"work_of_separation_J_per_m2": "The energy to part the interface into two relaxed slabs, with the film still strained.", "shortest_distance_across_A": "The shortest distance between an atom of the substrate and one of the film.", "contact_potential_eV": "The film's work function less the substrate's, on the bare faces that join."}, "search": ["the learned potential PET-MAD, with D3's dispersion, relaxed 32 placings of 2 pairs of endings, and has a work of separation of 3.42 J/m² for this one", "TiAl ends, before relaxing and in one cell of its face, in Ti, Al at 2.0 Å", "AuSn ends, before relaxing and in one cell of its face, in Sn, Au₂ at 1.3 Å, Sn at 2.5 Å"], "other_endings": ["in the same DFT with TiAl ending in Al, Ti at 2.0 Å, which ranks 1.34 J/m² behind: contact potential +0.23 eV and work of separation 1.94 J/m² (its joined cell's furthest atom, of Au, moved 1.91 Å; less sure, for a rearranged joined cell)"], "bonding": "shortest distance across 2.73 Å (Au–Ti, the film's atom first); contacts within 1.17 times their covalent radii and 0.7 Å of both atoms' shortest: Au–Ti 25.4 per nm² at 2.73–2.88 Å, Sn–Ti 16.9 per nm² at 2.91–3.12 Å", "structure": {"cell_A": [[5.612, 0.0, 0.0], [0.0, 8.419, 0.0], [0.0, 0.0, 38.4]], "symbols": "Al Ti Al Ti Al Ti Al Ti Al Ti Al Ti Al Ti Al Ti Al Ti Al Ti Al Ti Al Ti Al Ti Al Ti Al Ti Al Ti Al Ti Al Ti Sn Au Au Sn Sn Au Au Sn Sn Au Au Sn Sn Au Au Sn Sn Au Au Sn Sn Au Au Sn Sn Au Au Sn Sn Au Au Sn", "substrate_atoms": 36, "positions_from_the_learned_potential_A": [[1.4, 1.4, 6.53], [5.61, 0.0, 8.45], [1.4, 1.4, 10.48], [5.61, 8.42, 12.5], [1.4, 1.4, 14.51], [5.61, 8.41, 16.47], [1.4, 4.21, 6.53], [5.61, 2.81, 8.45], [1.4, 4.21, 10.48], [5.61, 2.81, 12.5], [1.41, 4.21, 14.5], [0.01, 2.8, 16.47], [1.4, 7.02, 6.53], [5.61, 5.61, 8.45], [1.4, 7.02, 10.48], [5.61, 5.61, 12.5], [1.4, 7.02, 14.5], [0.01, 5.63, 16.47], [4.21, 1.4, 6.53], [2.8, 0.0, 8.45], [4.21, 1.4, 10.48], [2.8, 0.0, 12.5], [4.21, 1.4, 14.5], [2.8, 8.42, 16.47], [4.21, 4.21, 6.53], [2.8, 2.81, 8.45], [4.21, 4.21, 10.48], [2.81, 2.81, 12.49], [4.21, 4.21, 14.51], [2.81, 2.8, 16.47], [4.21, 7.02, 6.53], [2.8, 5.61, 8.45], [4.21, 7.02, 10.48], [2.81, 5.61, 12.5], [4.2, 7.01, 14.52], [2.79, 5.63, 16.48], [4.51, 0.87, 31.87], [3.1, 2.97, 30.64], [0.31, 2.98, 30.64], [1.71, 5.08, 29.43], [4.51, 2.96, 28.16], [3.11, 0.86, 26.91], [0.3, 0.86, 26.91], [1.7, 2.96, 25.58], [4.51, 0.86, 24.41], [3.05, 2.78, 23.15], [0.29, 3.05, 23.17], [2.17, 5.0, 21.77], [4.5, 2.76, 20.8], [4.2, 1.32, 18.46], [1.38, 1.4, 18.66], [1.47, 4.11, 18.78], [4.51, 5.08, 31.87], [3.1, 7.18, 30.64], [0.31, 7.18, 30.64], [1.71, 0.87, 29.43], [4.51, 7.17, 28.16], [3.11, 5.07, 26.91], [0.3, 5.07, 26.91], [1.7, 7.17, 25.58], [4.51, 5.07, 24.41], [3.06, 7.3, 23.05], [0.26, 7.19, 23.04], [1.48, 0.93, 21.61], [3.76, 7.63, 20.16], [4.21, 4.31, 18.41], [5.37, 5.55, 20.66], [1.28, 7.07, 18.67]], "relaxed_positions_A": [[1.4, 1.4, 6.53], [5.61, 0.0, 8.45], [1.4, 1.4, 10.48], [5.61, 8.41, 12.51], [1.41, 1.4, 14.51], [5.61, 8.41, 16.45], [1.4, 4.21, 6.53], [5.61, 2.81, 8.45], [1.4, 4.21, 10.48], [5.62, 2.81, 12.5], [1.41, 4.2, 14.52], [0.02, 2.79, 16.47], [1.4, 7.02, 6.53], [5.61, 5.61, 8.45], [1.4, 7.02, 10.48], [5.61, 5.61, 12.5], [1.41, 7.01, 14.52], [0.02, 5.61, 16.49], [4.21, 1.4, 6.53], [2.8, 0.0, 8.45], [4.21, 1.4, 10.48], [2.81, -0.01, 12.5], [4.21, 1.4, 14.51], [2.81, 8.4, 16.48], [4.21, 4.21, 6.53], [2.8, 2.81, 8.45], [4.21, 4.21, 10.48], [2.81, 2.8, 12.5], [4.21, 4.2, 14.52], [2.83, 2.79, 16.47], [4.21, 7.02, 6.53], [2.8, 5.61, 8.45], [4.21, 7.02, 10.48], [2.81, 5.61, 12.5], [4.2, 7.0, 14.53], [2.79, 5.61, 16.5], [4.46, 0.95, 31.87], [3.05, 3.05, 30.64], [0.27, 3.06, 30.64], [1.66, 5.16, 29.43], [4.46, 3.04, 28.16], [3.06, 0.94, 26.91], [0.26, 0.94, 26.91], [1.66, 3.04, 25.59], [4.46, 0.94, 24.41], [2.97, 2.86, 23.16], [0.23, 3.14, 23.14], [2.28, 5.09, 21.71], [4.39, 2.7, 20.81], [4.22, 1.29, 18.43], [1.41, 1.38, 18.55], [1.46, 4.09, 18.77], [4.46, 5.16, 31.87], [3.05, 7.26, 30.64], [0.27, 7.26, 30.64], [1.66, 0.95, 29.43], [4.46, 7.25, 28.16], [3.06, 5.15, 26.91], [0.26, 5.15, 26.91], [1.66, 7.25, 25.59], [4.46, 5.15, 24.41], [2.98, 7.41, 23.08], [0.18, 7.25, 23.03], [1.44, 1.01, 21.55], [3.82, 7.62, 20.24], [4.22, 4.28, 18.42], [5.4, 5.44, 20.73], [1.2, 7.07, 18.75]], "largest_force_eV_per_A": 0.049}, "notes_on_the_results": {"warnings": ["The joined cell has rearranged, moving an atom of Au in AuSn by 1.7 Å, and another search could end elsewhere."]}, "run_times": ["structure search with the learned potential PET-MAD and D3 (68 atoms): 161 s on 16 vCPUs (AMD EPYC).", "r²SCAN+rVV10 relaxation of a slab in our DFT code, 5 runs (32 to 68 atoms): 29 to 118 s each on 16 vCPUs (AMD EPYC, Intel Xeon).", "r²SCAN+rVV10 single point of a slab in our DFT code, 5 runs (32 to 68 atoms): 9 to 136 s each on 16 vCPUs (AMD EPYC, Intel Xeon)."]}